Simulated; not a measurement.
{"step": "SiF2N(CH3)2* → N(CH3)2* + SiF2*", "face": "NiSi(010)", "about": "Part of a network of reactions for the thermal atomic layer deposition of NiSi on itself. The slab was cut from the crystal at rev-vdW-DF2's lattice (a = 5.156, b = 3.364, c = 5.600 Å), and is 6.7 Å thick, with its lowest 40% of atoms held and Ni and Si outermost. In rev-vdW-DF2 its surface energy is 16% above that of the lowest face that was tried, (111), at chemical potentials midway between those of the film's equilibria with its two neighbouring solids. In rev-vdW-DF2's tests of this slab with Cl, CO and an adatom, a finer k-mesh than the energies' moved an energy of adsorption by up to 0.01 eV (0.9%), a wider cell (where the site was the same) by 0.05 eV (3.9%), and more held layers by 0.03 eV (2.3%), where the percentages are of those energies' mean size. Large adsorbates in the wide cell also shift the top atoms sideways, by up to 0.5 Å, which those tests don't cover. ", "method": "Plane-wave PAW DFT in our DFT code. rev-vdW-DF2 made the structures and vibrations, from starts that learned potentials proposed, and r²SCAN+rVV10, optB88-vdW and RPBE are single points on those structures. optB88-vdW is close kin to rev-vdW-DF2, so their agreement shows little, and RPBE has no dispersion, so it binds large fragments too weakly. A star marks what is adsorbed. Each fragment is alone in its cell on a clean face, where a film that grows is crowded and rough. Energies are electronic, with no zero-point energy unless they say so. The slab is Ni40Si40, with its lowest 32 atoms held, in a cell of 1.16 nm² by 22.5 Å, with a dipole correction. Its k-mesh is 2×2 shifted for structures and 3×3 shifted for energies, which are extrapolated from a Gaussian smearing of 0.2 eV. Each energy had a search for lower electronic states. rev-vdW-DF2's also tested for a magnet, and the other methods have spin only where it found one. Wavenumbers are with the slab held still, so by the reduced mass the stretch of a bond to one of its atoms is too low, by up to about half where that atom is much the lighter. Reactants and products are each at their lowest found, and apart, from runs that aren't among those timed here. Atoms count as bonded within 1.22 times the sum of their covalent radii plus 0.1 Å, and hollows of different stacking aren't told apart.", "search": "The learned potential PET-MAD began 18 scans and 40 guesses with the bonds half made, and refined the lowest, which it also tried at 24 other places. Another learned potential climbed from 32 copies of the lowest tops. DFT tried 3 of the lowest paths, and a lower one may exist. Moves between sites and conformers are taken to be faster than the step. One calculator jumped between all these structures, which is the likely cause of any warning on its trajectory's energy.", "known_errors": ["Against 15 barriers of small molecules on Ru, Rh, Ir and NiAl, derived from measurements (three are those of functionals that match molecular beams, one of them RPBE), the mean absolute error was 0.41 eV (46% of the mean size) in rev-vdW-DF2, 0.50 (55%) in r²SCAN+rVV10, 0.35 (39%) in optB88-vdW and 0.16 (18%) in RPBE. On average rev-vdW-DF2 put the 7 from the gas 0.56 eV (77%) too low, the 5 splittings on the surface 0.29 eV (31%) too low and the 3 recombinations 0.28 eV (22%) too high. In rev-vdW-DF2, 29 differences between them of over 0.2 eV (0.87 on average) were 58% off, and 86% had the right sign. So rev-vdW-DF2 missed our pass mark (0.2 eV and 25%, with differences under 50% off and 85% right in sign). RPBE met it. Trends between faces are barely tested. No measured case had a halogen, a precursor or a large ligand, or was on Mo or a silicide.", "A random 162 steps were searched again on PET-MAD alone, about three times as hard and from another seed. In rev-vdW-DF2 its top was over 0.1 eV lower (about 14% of a typical barrier) in 24, and that much higher in 11. Only 10 of the lower ones were converged saddles that lead to the products, and those were at most 0.5 eV lower.", "As a test of the program alone, VASP made r²SCAN+rVV10 single points on the same structures for 1099 steps of smaller fragments without spin. Its barriers differed from our DFT code's by a mean 0.004 eV (0.6% of their mean size), and by at most 0.03."], "outcome": "The top is a saddle that was converged on DFT's forces, with a negative curvature along its mode. DFT relaxations from its two sides gave the structures before and after it. Those could stop at 0.05 eV/Å, so either may be a shelf and no true minimum.", "top_above_the_reactants_eV": {"rev-vdW-DF2": 0.65, "r²SCAN+rVV10": 0.62, "optB88-vdW": 0.66, "RPBE": 0.62, "range": "0.04 eV, 6% of their mean size (0.04 eV without RPBE)"}, "reaction_energy_eV": {"rev-vdW-DF2": 0.12, "r²SCAN+rVV10": 0.07, "optB88-vdW": 0.14, "RPBE": 0.0, "range": "0.14 eV, of values near zero (0.07 eV without RPBE)", "signs": "too near zero to tell"}, "rates": {"about": "By transition-state theory, at kT/h over the highest in free energy of the top and the two sides, with no tunnelling, diffusion or count of equivalent paths. Where two fragments meet, a constant is per site, and is to be multiplied by both coverages. The adsorbate's atoms vibrate harmonically on a rigid slab, with imaginary modes and those under 50 cm⁻¹ raised to that, which understates the entropy of what is loosely bound.", "°C": [200, 300, 400], "forward": {"rev-vdW-DF2_zero_point_change_to_the_top_eV": -0.05, "rev-vdW-DF2_prefactor_over_the_top_at_300_°C_per_s": "5.6e+12", "log10_rate_constant_per_s": {"rev-vdW-DF2": [6.3, 7.5, 8.3], "r²SCAN+rVV10": [6.6, 7.7, 8.5], "optB88-vdW": [6.2, 7.4, 8.2], "RPBE": [6.7, 7.8, 8.6], "range": [0.5, 0.4, 0.4], "range_without_RPBE": [0.4, 0.3, 0.3]}}, "backward": {"rev-vdW-DF2_zero_point_change_to_the_top_eV": 0.0, "rev-vdW-DF2_prefactor_over_the_top_at_300_°C_per_s": "2.0e+12", "log10_rate_constant_per_s": {"rev-vdW-DF2": [6.7, 7.7, 8.4], "r²SCAN+rVV10": [6.4, 7.4, 8.2], "optB88-vdW": [6.8, 7.7, 8.4], "RPBE": [5.8, 6.9, 7.7], "range": [1.0, 0.8, 0.7], "range_without_RPBE": [0.4, 0.3, 0.2]}}}, "in_rev-vdW-DF2": {"apart": {"SiF2N(CH3)2*": "N to 1 Si; Si to 1 Ni", "N(CH3)2*": "N to 2 Si", "SiF2*": "Si to 2 Si"}, "along_the_path": {"before": {"eV_against_the_top_on_the_structures_mesh": -0.56, "parting_N5–Si10_Å": 1.87, "bonded": "N to 1 Si; Si to 1 Si"}, "top": {"eV_against_the_top_on_the_structures_mesh": 0.0, "parting_N5–Si10_Å": 2.46, "bonded": "N to 1 Si; Si to 1 Ni and 2 Si"}, "after": {"eV_against_the_top_on_the_structures_mesh": -0.47, "parting_N5–Si10_Å": 3.88, "bonded": "N to 1 Si; Si to 2 Si"}}, "at_the_top": {"bonds_to_the_slab_Å": {"N5–Si(s)": [1.85], "Si10–Si(s)": [2.36, 2.56], "Si10–Ni(s)": [2.85]}, "own_bonds_Å": {"C1–N5": 1.49, "N5–C6": 1.47, "Si10–F11": 1.62, "Si10–F12": 1.65}, "bader_charge_e": -0.68, "bader_charges_e": {"C1": 0.29, "N5": -1.35, "C6": 0.3, "Si10": 1.69, "F11": -0.86, "F12": -0.86}, "work_function_eV": {"clean": 5.01, "with_it": 4.74}, "d_band_centre_of_the_bonded_atoms_when_clean_eV": -1.77, "largest_move_of_a_slab_atom_Å": 0.19, "wavenumbers_cm-1": "162i 81 93 118 134 172 180 203 227 242 258 307 309 350 393 508 739 817 874 1003 1069 1088 1123 1187 1368 1382 1401 1422 1430 1443 2814 2911 2919 2985 2992 3024", "structure_Å": "C1 0.00 0.00 2.80; H2 0.05 1.09 2.99; H3 -0.21 -0.53 3.74; H4 0.97 -0.33 2.41; N5 -1.07 -0.31 1.81; C6 -2.35 0.18 2.36; H7 -2.53 -0.28 3.34; H8 -3.19 -0.08 1.70; H9 -2.34 1.28 2.48; Si10 -1.31 -2.75 1.68; F11 -2.07 -2.90 3.10; F12 0.25 -2.68 2.20; Si(s) -0.59 0.27 0.12; Si(s) -0.70 -4.70 0.14; Si(s) -2.78 -2.17 -0.06; Ni(s) 0.92 -3.03 -0.07"}}, "run_times": ["a search for a fragment's poses with the learned potential PET-MAD (92 atoms): 922 s on 16 vCPUs (AMD EPYC).", "a search for a step's saddles with the learned potential PET-MAD (92 atoms): 1,347 s on 16 vCPUs (AMD EPYC).", "rev-vdW-DF2 search for a saddle and its ends in our DFT code, with the learned potential PET-MAD choosing the steps (92 atoms): 1,183 s on 16 vCPUs (Intel Xeon).", "rev-vdW-DF2 relaxation of a slab in our DFT code (80 atoms): 40 s on 16 vCPUs (Intel Xeon).", "rev-vdW-DF2 single point on a slab in our DFT code, with a search for lower electronic states, 3 runs (80 to 92 atoms): 25 to 288 s each on 16 vCPUs (AMD EPYC, Intel Xeon).", "r²SCAN+rVV10 single point on a slab in our DFT code, with a search for lower electronic states, 2 runs (80 to 92 atoms): 243 to 321 s each on 16 vCPUs (Intel Xeon).", "optB88-vdW single point on a slab in our DFT code, with a search for lower electronic states, 2 runs (80 to 92 atoms): 48 to 93 s each on 16 vCPUs (AMD EPYC, Intel Xeon).", "RPBE single point on a slab in our DFT code, with a search for lower electronic states, 2 runs (80 to 92 atoms): 28 to 42 s each on 16 vCPUs (AMD EPYC).", "searches for saddles and their ends with a learned potential, and not DFT (92 atoms): 21 s on one shared H100.", "rev-vdW-DF2 force constants of an adsorbate by finite differences in our DFT code, 2 runs (92 atoms): 1,225 to 1,234 s each on 16 vCPUs (Intel Xeon)."]}